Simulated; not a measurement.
{"formula": "La5Pb3I", "space_group": "P6_3/mcm", "property": "Bader charges", "method": {"name": "r²SCAN, with Bader's analysis of the density", "program": "our DFT code", "known_error": "In our tests on over 100 crystals, our DFT code's and VASP's mean charges of an element differed by 0.01 e in the median, and by about 0.3 e at most, in perchlorates, where our DFT code's match a calculation with all the electrons."}, "notes": ["Sites are numbered by element in the order of the structure's list, and are given only where an element's atoms differ by 0.05 e or more.", "A Bader charge is not an oxidation state: in a salt it's usually smaller, and in an alloy it also counts how the atoms share the space.", "Our own script averages the atoms' charges, and gives any maximum of the density on a bond between two like atoms of a non-metal or metalloid to those atoms.", "Electrons between the atoms, as in an electride, count as an atom's unless the density has a maximum there.", "The values leave out spin–orbit coupling.", "The remaining notes are on the crystal's structure and ground state.", "r²SCAN can give a metal moments that are too large, or that the real one lacks, and can choose the wrong order."], "caution": "The crystal's structure or ground state is in some doubt; see the notes after the results.", "structure": {"cell": {"a": 9.863, "c": 7.207}, "sites": [["La", "4d", "1/3", "2/3", 0], ["La", "6g", 0.2769, 0, 0.25], ["Pb", "6g", 0.6157, 0, 0.25], ["I", "2b", 0, 0, 0]], "relaxed_in": "r²SCAN", "starting_structure": "a measured one from the Crystallography Open Database"}, "values": {"mean_charges_e": {"La": 1.26, "Pb": -1.82, "I": -0.84}, "charges_of_unlike_sites_e": {"La1": 1.13, "La2": 1.35}, "mean_basin_volumes_Å3": {"La": 27.0, "Pb": 44.8, "I": 34.2}}, "ground_state": {"method": "r²SCAN", "program": "our DFT code", "energy_above_hull_meV_per_atom": 0, "magnetic_order": "ferromagnetic"}, "notes_on_the_results": {"notes": ["The remaining notes are on the crystal's structure and ground state.", "Its volume ends 6% larger than in the measured structure from which it began, which is beyond the usual error."]}, "run_times": {"this_property": ["Our DFT code, r²SCAN single point with Bader charges (18 atoms, 175 k-points, spin-polarised): 53 s on 16 vCPUs (AMD EPYC)."]}}